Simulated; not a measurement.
{"subject": "Segregation of C in place of Si to the (011) twin boundary of TiSi2 (C54)", "series": ["Guests in place of Si at the (011) twin boundary of TiSi2 (C54), in which the guest changes", "C in place of Si at the grain boundaries of TiSi2 (C54), in which the boundary changes"], "method": "Plane-wave PAW r²SCAN, at a cutoff of 390 eV, with no spin–orbit coupling, zero-point energy or entropy. The periodic cell has 192 sites and one guest for every 1.13 nm² of the boundary, 11.2 Å from its images. Its size is fixed, and its second boundary, whose atoms are held, is 12.0 Å away. The learned potential PET-MAD proposed forms at the boundary from 24 starts. r²SCAN relaxed 3 of those forms, mostly the likeliest to be lowest. The perfect crystal, in a cell of 96 sites, was searched likewise. Throughout, the perfect crystal included, the guest replaces one Si atom. It may prefer another sort of site, which isn't compared here. A guest beside a vacancy wasn't tried, and a large one may lie lower there. Relaxations ran to 0.015 eV/Å, looser than the program's default, on 4 k-points with a Gaussian smearing of 0.25 eV. Each energy is a single point on 22 k-points, at a smearing of 0.15 eV, with a search for lower electronic states, extrapolated to no smearing. In those the program solves a few k-points and interpolates to the rest, which isn't its default, and the search's trials take a coarser mesh. The other cells' meshes are about as dense. The other methods are such single points on r²SCAN's lowest structures, scaled to their own volume of TiSi2: PBEsol (390 eV, lengths × 0.996) and RPBE (390 eV, lengths × 1.0114). Neighbours are an element's atoms up to 1.25 times as far as its nearest. A segregation energy is a form's energy less that of the guest's lowest form in the perfect crystal, so a negative one means that the boundary binds it. Whether the guest would dissolve or precipitate isn't tested.", "known_errors": "In our tests on 6 cases in conducting compounds, twice the area moved the lowest segregation energy by 0.03 eV on average (3% of the mean size, and at most 0.05 eV), and the change in the work of separation by 0.02 eV on average (2% of the mean size, and at most 0.03 eV). Harder searches on other potentials found a form over 0.05 eV lower, in the bulk or at the boundary, in 1 of 20 random cases, and on the faces in 1 of 20. The wider cells were of NiAl, RuAl and TiN, the searches were in those, ZrN and TaN, and neither had a silicide or an antisite.", "lab_check": "Too few measurements could be compared to pass or fail our segregation energies in conducting compounds. Against the only one, a loosely measured free energy in NiAl, r²SCAN bound the guest too strongly, by 438% of the measured size.", "clean_boundary": {"method": "r²SCAN", "crystal": "C54", "disorientation_deg": 88.03, "energy_J_m2": 0.273, "excess_volume_A": 0.12, "work_of_separation_J_m2": 3.71, "roomiest_hole_radius_A": 2.19, "roomiest_hole_radius_in_the_bulk_A": 1.74, "repeat_in_coincidence_cells": 1, "found_by": "A search of 1,394 trials on interatomic potentials, ranked by the learned PET-MAD, varied the grains' slide, the boundary's number of atoms and its repeat, at the crystal's composition. r²SCAN relaxed the lowest candidates, and this is the lowest of those that ended soundly, or the simplest that ties with it."}, "in_the_perfect_crystal": [{"form": "off its site, with one Si site left empty 1.7 Å away", "r²SCAN": {"site_without_the_guest": {"neighbours": "5 Si at a mean 2.66 Å and 5 Ti at a mean 2.67 Å", "Voronoi_volume_A3": 13.9}, "guest_off_that_site_A": 1.73, "guest_to_neighbours_A": {"Si": [1.92, 1.92, 1.93], "Ti": [2.47, 2.55, 2.57, 2.61]}, "guest_Voronoi_volume_A3": 11.7, "largest_move_of_the_host_A": 0.23, "guest_Bader_charge_e": -2.54}}], "at_the_boundary": [{"form": "in place of Si, 1.1 Å from the plane", "such_places_per_nm2": 14.13, "r²SCAN": {"site_without_the_guest": {"neighbours": "4 Si at a mean 2.55 Å and 5 Ti at a mean 2.67 Å", "Voronoi_volume_A3": 14.1}, "guest_to_neighbours_A": {"Si": [1.92, 2.15], "Ti": [2.41, 2.52, 2.66, 2.68, 2.75]}, "guest_Voronoi_volume_A3": 12.6, "largest_move_of_the_host_A": 0.25, "guest_Bader_charge_e": -1.86, "segregation_energy_eV": -0.54}}, {"form": "in place of Si, 1.5 Å from the plane", "such_places_per_nm2": 14.13, "r²SCAN": {"site_without_the_guest": {"neighbours": "5 Si at a mean 2.63 Å and 5 Ti at a mean 2.69 Å", "Voronoi_volume_A3": 14.1}, "guest_off_that_site_A": 0.82, "guest_to_neighbours_A": {"Si": [1.97, 2.06], "Ti": [2.34, 2.45, 2.46, 2.49]}, "guest_Voronoi_volume_A3": 12.9, "largest_move_of_the_host_A": 0.16, "guest_Bader_charge_e": -1.89, "segregation_energy_eV": -0.14}}], "lowest_form": {"segregation_energy_eV": {"r²SCAN": -0.54, "PBEsol": -0.78, "RPBE": -0.6}, "agreement": "The methods agree on the sign. In r²SCAN, PBEsol and RPBE the boundary binds the guest. They span 0.24 eV, or 31% of the largest."}, "cohesion": {"method": "The cell is parted at the weakest cut that was found for the clean boundary (others may be as weak) by 13 Å of vacuum, with a dipole correction, and relaxed. The change in the work of separation is the guest's energy on the faces less that in its lowest form at the boundary (Rice and Wang's measure), so a positive one strengthens it and a negative one embrittles it. This is ideal brittle parting, with no plasticity, and it matters only as far as the guest gathers there. r²SCAN relaxed 4 of the potential's forms on the faces.", "lab_check": "Too few measurements could be compared to pass or fail our changes to cohesion in conducting compounds. r²SCAN had the right sign for 0 of 2 guests that mechanical tests find to strengthen NiAl's boundaries, or for 2 of 2 with the guest left where the cut finds it. No other compound was checked.", "doubts": ["Some of these results are doubtful; see the notes after them."], "with_the_guest_in_its_lowest_form_on_or_just_under_either_face": {"form": "in place of Si, 0.6 Å beneath the outermost plane of a face, though open to the vacuum", "r²SCAN": {"site_without_the_guest": {"neighbours": "3 Si at a mean 2.37 Å and 3 Ti at a mean 2.71 Å"}, "guest_off_that_site_A": 0.63, "guest_to_neighbours_A": {"Si": [1.88, 1.91, 1.92], "Ti": [2.32, 2.47, 2.56]}, "largest_move_of_the_host_A": 0.74, "guest_Bader_charge_e": -2.59, "change_in_work_function_eV": -0.03, "segregation_energy_eV": -2.54}, "change_in_work_of_separation_eV_per_guest": {"r²SCAN": -2.0, "PBEsol": -1.99, "RPBE": -1.87}, "at_this_coverage": {"r²SCAN": {"J_m2": -0.28, "percent_of_the_clean_work": -7.6}}, "agreement": "The methods agree on the sign. In r²SCAN, PBEsol and RPBE it lowers the work of separation of the boundary. They span 0.13 eV, or 6% of the largest."}, "with_the_guest_left_where_that_cut_finds_it": "the same form", "notes_on_the_results": {"doubts": ["Relaxed again without the guest, the host of the lowest form on the faces ends in another form, 0.29 eV below the clean parted cell in r²SCAN. The guest's energies there count from that host. If it takes that form only once the guest has gone, they're too high by as much."]}}, "structure": {"about": "The lowest form at the boundary, relaxed in r²SCAN, in Å, from the guest outwards. The boundary is normal to z.", "cell": [[9.558, 5.923, 0.0], [-9.558, 5.923, 0.0], [0.0, 0.0, 23.911]], "atoms": "C 0.00 0.00 0.00; Si -0.04 -0.04 1.92; Si 1.03 1.66 -0.90; Ti -1.21 0.84 -1.90; Ti 1.05 -2.10 0.91; Ti -2.37 0.76 0.93; Ti 2.37 0.76 0.98; Ti -0.04 -1.95 -1.93; Si 2.38 -1.12 -1.01; Si -2.49 -1.16 -1.00; Si -1.30 2.85 -0.15; Si 1.16 0.00 -2.99; Si -1.29 -3.15 -0.17; Si 1.14 1.84 2.98; Si -1.27 2.80 2.14; Si 2.31 -1.11 2.94; Si -2.43 -1.12 2.95; Si -1.28 -3.13 2.13; Ti 1.09 3.73 0.99; Ti 3.51 0.91 -2.03; Si -3.66 1.82 -1.00; Ti -1.25 0.90 3.97; Si -1.24 -1.03 -4.00; Ti -0.03 3.84 -2.02; Si 1.11 -4.07 -1.01; Ti -3.71 -2.20 0.99; Si -0.07 1.90 -4.01; Ti -0.06 -2.01 3.96; Si 3.49 2.79 -0.17; Si -3.63 -0.03 -2.98; Si 3.52 -3.13 -0.17; Si 4.74 -0.17 -0.17; Si 2.31 2.93 -2.97; Si -2.44 2.89 -2.97; Si 2.31 -2.98 -2.98; Si -4.84 -0.18 -0.17; Si -2.44 -2.98 -2.98; Si 3.51 2.80 2.14; Si -3.64 1.83 2.95; Si 1.14 -0.01 4.94; Si 1.12 -4.06 2.95; Si 3.50 -3.12 2.13; Si 4.74 -0.16 2.14; Si -4.83 -0.16 2.13; Ti 3.51 0.91 4.00; Si 3.52 -1.04 -4.03; Ti 1.14 -1.96 -4.99; Ti 4.74 -2.06 -2.04; Ti -1.27 -5.02 -2.04; Ti -0.04 3.88 4.01; Ti 2.33 1.01 -4.98; Ti -4.82 -2.06 -2.04; Ti -2.45 0.99 -4.98; Si -0.05 -3.99 -4.02; Si -0.04 5.75 -0.17; Si -0.06 0.08 -5.93; Si -3.63 -0.01 4.94; Si -0.04 5.77 2.14; Si -1.25 -1.03 5.99; Si 2.31 -2.97 4.95; Si 2.33 2.95 4.96; Si -2.45 2.93 4.95; Si 5.91 1.83 -1.00; Si -2.45 -2.97 4.95; Si -0.06 1.93 6.00; Ti 5.87 -2.18 0.99; Si -1.26 4.87 -4.01; Ti -6.05 0.91 -2.04; Ti 1.14 3.96 -4.98; Ti -3.63 -1.96 -4.98; Si 4.72 1.93 -4.03; Ti 4.73 -2.05 4.00; Ti -1.27 -5.01 4.01; Si -4.83 1.92 -4.03; Ti -4.82 -2.04 4.00; Si 5.92 -0.03 -2.99; Si -1.25 -2.87 -5.93; Si -1.26 3.04 -5.93; Si 5.91 1.84 2.98; Si 3.52 -1.03 6.00; Si -0.06 -3.99 6.00; Ti 7.15 0.77 0.99; Si 7.11 -1.12 -1.01; Ti -7.19 0.78 0.98; Ti -6.05 0.92 4.00; Ti 1.14 -1.95 6.96; Si -6.04 -1.05 -4.03; Si 1.14 2.03 -6.98; Si -7.23 -1.14 -1.01; Ti 2.33 1.01 6.95; Si 2.33 -0.93 -6.98; Ti -2.45 1.01 6.95; Si -2.45 -0.93 -6.98; Si 3.53 -2.88 -5.94; Si 3.53 3.05 -5.94; Si 4.73 0.08 -5.94; Si -4.83 0.08 -5.94; Si 5.92 -0.02 4.96; Si 7.11 -1.12 2.98; Si -1.26 4.89 6.00; Si 4.72 1.93 6.00; Si -7.22 -1.12 2.97; Si -0.05 0.09 7.91; Si -4.83 1.93 6.00; Ti 5.92 -1.97 -4.97; Si 1.15 -3.89 -6.98; Ti -3.64 -1.95 6.95; Ti 1.14 3.97 6.96; Ti -1.26 1.10 -7.94; Si -3.63 2.03 -6.98; Ti -0.04 -1.86 -7.94; Si -0.05 -5.84 -5.93; Si -1.25 -2.87 7.91; Si -6.03 -1.02 6.00; Si -1.26 3.05 7.91; Ti 7.11 1.00 -4.98; Ti 3.52 1.10 -7.94; Ti -7.23 1.01 -4.98; Ti -0.04 4.06 -7.93; Si -8.42 -0.03 -2.98; Si 1.13 0.18 -8.98; Si 3.52 -2.87 7.91; Si 3.52 3.05 7.91; Si 4.72 0.09 7.91; Si 1.15 2.04 8.96; Si -4.83 0.09 7.91; Si 2.32 -0.92 8.96; Si -2.46 -0.92 8.96; Ti 5.92 -1.96 6.96; Ti -1.26 -4.82 -7.93; Si 5.93 2.03 -6.98; Ti 4.74 -1.86 -7.94; Ti -4.82 -1.86 -7.94; Si 2.34 -2.78 -8.98; Si -3.65 0.18 -8.98; Si -2.44 -2.78 -8.98; Si -8.42 -0.01 4.95; Si 2.34 3.14 -8.98; Si -2.44 3.14 -8.98; Si -0.05 -5.83 7.91; Si 1.15 -3.88 8.96; Si -3.63 2.04 8.96; Si -1.26 -0.78 -9.81; Ti 7.11 1.01 6.95; Si 7.10 -0.93 -6.98; Ti -6.04 1.10 -7.94; Si -0.04 2.18 -9.81; Ti -1.26 1.10 9.91; Ti -7.23 1.02 6.95; Ti -0.04 -1.86 9.91; Si -7.23 -0.93 -6.98; Si 3.52 -0.78 -9.81; Si -0.04 -3.74 -9.81; Ti 3.52 1.10 9.91; Ti -0.04 4.07 9.91; Si 5.91 0.18 -8.98; Si 5.93 2.04 8.96; Si 1.13 0.18 10.95; Ti -1.26 -4.82 9.91; Si 4.74 2.18 -9.81; Ti 4.74 -1.86 9.91; Si -4.82 2.18 -9.81; Si -1.26 5.14 -9.81; Ti 1.10 -1.72 -10.97; Ti -4.82 -1.86 9.91; Ti 2.37 1.24 -10.97; Ti -2.41 1.24 -10.97; Si 7.10 -0.92 8.96; Si 2.34 -2.78 10.95; Si -3.65 0.18 10.95; Si -7.23 -0.92 8.96; Si -6.04 -0.78 -9.81; Si -2.44 -2.78 10.95; Si 2.34 3.14 10.95; Si -2.44 3.14 10.95; Ti -6.04 1.10 9.91; Ti -3.68 -1.72 -10.97; Ti 1.10 4.20 -10.97; Si -1.26 -0.78 11.79; Si -0.04 2.18 11.79; Si -8.43 0.18 -8.98; Si 3.52 -0.78 11.79; Si -0.04 -3.74 11.79; Si 5.91 0.18 10.95; Ti 5.88 -1.72 -10.97; Si 4.74 2.18 11.79; Si -4.82 2.18 11.79; Si -1.26 5.14 11.79; Ti 7.15 1.24 -10.97; Ti -7.18 1.24 -10.97; Si -6.04 -0.78 11.79; Si -8.43 0.18 10.95"}, "run_times": ["relaxations with the learned potential PET-MAD, which propose the guest's sites, 3 runs (96 to 192 atoms): 109 to 632 s each on 16 vCPUs (AMD EPYC, Intel Xeon).", "r²SCAN relaxation, 19 runs (96 to 192 atoms): 55 to 1,881 s each on 8 vCPUs (AMD EPYC, Intel Xeon).", "r²SCAN single point, with a search for lower electronic states, in the DFT code, 2 runs (96 atoms): 425 to 1,878 s each on 8 vCPUs (AMD EPYC, Intel Xeon).", "PBEsol stresses of the perfect crystal, for its lattice, in the DFT code (6 atoms): 76 s on 16 vCPUs (AMD EPYC).", "PBEsol single point, with a search for lower electronic states, in the DFT code, 2 runs (96 atoms): 196 to 518 s each on 8 vCPUs (AMD EPYC, Intel Xeon).", "RPBE stresses of the perfect crystal, for its lattice, in the DFT code (6 atoms): 59 s on 16 vCPUs (AMD EPYC).", "RPBE single point, with a search for lower electronic states, in the DFT code, 2 runs (96 atoms): 189 to 247 s each on 8 vCPUs (AMD EPYC).", "r²SCAN single point, with a search for lower electronic states, in the DFT code, 3 runs (192 atoms): 30 to 32 s each on one H200.", "PBEsol single point, with a search for lower electronic states, in the DFT code, 2 runs (192 atoms): 22 to 42 s each on one H200.", "PBEsol single point, with a search for lower electronic states, in the DFT code, 2 runs (192 atoms): 24 to 32 s each on one H100.", "RPBE single point, with a search for lower electronic states, in the DFT code, 2 runs (192 atoms): 20 to 34 s each on one H200.", "RPBE single point, with a search for lower electronic states, in the DFT code, 2 runs (192 atoms): 24 to 31 s each on one H100.", "r²SCAN single point, with a search for lower electronic states, in the DFT code, 2 runs (192 atoms): 50 to 61 s each on one H100.", "r²SCAN single point, with a search for lower electronic states, in the DFT code (192 atoms): 1,220 s on 16 vCPUs (AMD EPYC).", "PBEsol single point, with a search for lower electronic states, in the DFT code (192 atoms): 1,489 s on 16 vCPUs (Intel Xeon).", "RPBE single point, with a search for lower electronic states, in the DFT code (192 atoms): 1,712 s on 16 vCPUs (Intel Xeon)."]}